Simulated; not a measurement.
{"formula": "Ce3Ru4Sn13", "space_group": "Pm-3n", "property": "magnetic ground state among collinear orders", "method": {"name": "r²SCAN", "program": "dft", "known_error": "On compounds of Ce, Yb and the actinides in our tests, it told rightly whether a magnet has a net moment or is an antiferromagnet in 29 of 41, and gave moments to 30 of 43 that have no magnetic order. Its competing phases and elements may have used any of our builds. Put on one zero, their energies agreed within 0.13 meV per atom in nine of ten, but about one magnetic run in fifty ended in another state."}, "notes": ["The moments are spins alone, and a site's is that within a sphere whose radius is about 0.4 of its atom's shortest bond.", "The values with spin–orbit coupling rest on a further run, with no atom moved and the spins started along c. All the others leave it out. A small change in Ce's spin doesn't show that the coupling matters little.", "r²SCAN leaves the 4f electron of trivalent Ce at the Fermi level, which can make an insulator a metal. A partly filled 4f shell has several states in r²SCAN, and a calculation can end in one that is up to 0.1 eV per atom above the lowest.", "r²SCAN can give a metal moments that are too large, or that the real one lacks, and can choose the wrong order.", "The moment on Ce is the spin alone, without the orbital moment, which opposes the spin and is usually larger."], "caution": "Some of these results are doubtful; see the notes after them.", "values": {"magnetic_order": "antiferromagnetic", "kind_of_order_is_decided_in_this_method": false, "net_moment_μB_per_formula_unit": 0.0, "site_moments_μB": {"Ce": [0.94, -0.94], "Ru": [0.05, -0.05, 0.02, -0.02]}, "with_spin_orbit": {"sizes_of_spin_moments_μB": {"Ce": 0.92}}, "without_it_on_the_same_k_points": {"sizes_of_spin_moments_μB": {"Ce": 0.94}}, "list_of_orders_from_another_structure_or_filling": [{"order": "spins opposed in 1/3 of the Ce–Ce pairs at 4.88 Å and 2/3 at 5.98 Å", "energy_meV_per_magnetic_atom": -12.4}, {"order": "parallel spins", "energy_meV_per_magnetic_atom": 0}, {"order": "spins opposed in none of the Ce–Ce pairs at 4.88 Å and 2/3 at 5.98 Å", "energy_meV_per_magnetic_atom": 15.3}, {"order": "the ground state's order (spins opposed in all of the Ce–Ce pairs at 4.88 Å and half at 5.98 Å)", "energy_meV_per_magnetic_atom": 36}]}, "structure": {"cell": {"a": 9.771}, "sites": [["Ce", "6c", 0.25, 0, 0.5], ["Ru", "8e", 0.25, 0.25, 0.25], ["Sn", "2a", 0, 0, 0], ["Sn", "24k", 0, 0.1546, 0.302]], "relaxed_in": "r²SCAN", "starting_structure": "a calculated one from the Materials Project"}, "ground_state": {"method": "r²SCAN", "program": "dft", "energy_above_hull_meV_per_atom": 0}, "notes_on_the_results": {"notes": ["By their coarse meshes of k-points, the list's energies can be several meV off.", "The runs in the list of orders had another structure, spin state or filling of the orbitals than the ground state, so their energies don't measure the coupling of its spins.", "The magnetic order is undecided, since a search that included doubled cells couldn't be completed, and an order in one may lie lower. The values are for the lowest order that was found without doubling the cell. Spins are opposed in all of the Ce–Ce pairs at 4.89 Å and in half at 5.98 Å. The spins form alternating (111) layers, 2.8 Å apart.", "This is the lowest state found from five collinear starts. The list's distances and energies, per Ce, are from rougher runs with fewer k-points, on the structure to which parallel spins first relaxed. With the two compared states relaxed and with the full k-points, this state lies 6.2 meV per Ce below parallel spins. The order that is lowest in the list ends 7.3 meV per Ce above this one. The list leaves out the state without moments, which lies at +175.", "Parallel spins gain 46 meV per Ce by a distortion that changes the crystal's symmetry, to which an opposed order led, and the comparison allows for that. Much of that gain may come from another filling of the f orbitals, and not from the atoms' moves.", "A distortion to a lower symmetry shifts atoms by up to 0.04 Å, which is averaged out in the structure that is given."]}}